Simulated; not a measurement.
{"formula": "CrRu2Zn2", "space_group": "I4/mmm", "property": "relaxed structure and formation energy", "method": {"name": "r²SCAN", "program": "dft", "known_error": "On magnetic metals in our tests, it missed measured formation enthalpies by 0.08 eV per atom and volumes by 2% on average. Its competing phases and elements may have used any of our builds. Put on one zero, their energies agreed within 0.13 meV per atom in nine of ten, but about one magnetic run in fifty ended in another state."}, "notes": ["A learned potential took the relaxation's first steps, and DFT finished it. No distortion of lower symmetry was looked for, except any that an order of spins or orbitals brings, so the crystal may be unstable against one.", "The hull is built from a list of measured and predicted phases of these elements, in the same method. Most of those were relaxed by a learned potential and then loosely by DFT, which in a few left the potential's cell as it was.", "In our tests the cohesive energies of 22 transition metals missed by 0.4 eV per atom on average, and a compound carries its elements' errors in proportion.", "The states at the Fermi level are averaged over about 0.1 eV.", "Our list of phases has no other structure of this formula, so none was compared.", "r²SCAN puts the magnetic metals Cr, Fe and Co too low in energy beside many of their compounds, so one that has been made can seem unstable, most of all where that element is among its competing phases. In our tests, the formation energies of CoSb, Co₂P, Zr₂Co, HfCo₂, FeGe, FeSi and Cr₃Si lay about 0.1 to 0.2 eV per atom above measured ones, but those of Pt's alloys with Cr or Fe (CrPt₃, FePt, FePt₃ and Fe₃Pt) lay about as far below.", "r²SCAN can give a metal moments that are too large, or that the real one lacks, and can choose the wrong order."], "caution": "Some of these results are doubtful; see the notes after them.", "structure": {"cell": {"a": 2.902, "c": 15.761}, "sites": [["Cr", "2a", 0, 0, 0], ["Ru", "4e", 0, 0, 0.4048], ["Zn", "4e", 0, 0, 0.1995]], "relaxed_in": "r²SCAN", "before_relaxation": {"source": "a calculated one from the Alexandria database", "space_group": "I4/mmm", "cell": {"a": 2.89, "c": 16.324}, "sites": [["Cr", "2a", 0, 0, 0], ["Ru", "4e", 0, 0, 0.4074], ["Zn", "4e", 0, 0, 0.1976]]}}, "values": {"formation_energy_eV_per_atom": 0.007, "energy_above_hull_meV_per_atom": 100, "cohesive_energy_eV_per_atom": 3.8, "band_gap_eV": 0.0, "states_at_fermi_level_per_eV_per_atom": 0.8, "unenhanced_sommerfeld_coefficient_mJ_per_K2_per_mol_of_atoms": 1.87, "density_g_per_cm3": 9.63, "volume_Å3_per_atom": 13.27, "magnetic_order": "ferromagnetic", "kind_of_order_is_decided_in_this_method": false, "net_moment_μB_per_formula_unit": 1.01, "dimensions_of_bonding": 3, "is_polar": false, "nearest_neighbours_Å": {"Cr–Ru": 2.54, "Zn–Zn": 2.6}, "neighbours": {"Cr": "8 Ru at 2.54 Å and 4 Cr at 2.90 Å", "Ru": "4 Cr at 2.54 Å, 4 Zn at 2.63 Å and 5 Ru (4 at 2.90 and 1 at 3.00 Å)", "Zn": "8 Zn (4 at 2.60 and 4 at 2.90 Å) and 4 Ru at 2.63 Å"}, "shortest_distances_of_other_pairs_Å": {"Cr–Zn": 3.14}, "lowest_mixture_of_other_formulas": [{"formula": "RuZn3", "space_group": "I4/mmm", "share_of_atoms": 0.533, "formation_energy_eV_per_atom": -0.175, "structure_is_from": "the Materials Project"}, {"formula": "Ru", "share_of_atoms": 0.267}, {"formula": "Cr", "share_of_atoms": 0.2}], "energy_above_that_mixture_meV_per_atom": 100}, "notes_on_the_results": {"notes": ["The formation energy is relative to antiferromagnetic bcc Cr, hcp Ru and hcp Zn.", "The magnetic order is undecided, since the lowest states are too close to rank with confidence."]}, "run_times": {"relaxation_and_ground_state": ["The learned potential PET-OMat, first guess at the structure, which DFT may not use (5 atoms): 8 s on 4 vCPUs (AMD EPYC).", "r²SCAN single point, 4 runs (5 atoms, spin-polarised): from 20 s (128 k-points) to 29 s (512 k-points, light settings) on 4 vCPUs (Intel Xeon), summing to 1.7 min.", "r²SCAN relaxation, 3 runs (5 atoms): from 14 s (675 k-points, 6 steps) to 29 s (675 k-points, spin-polarised, 6 steps) on 4 vCPUs (Intel Xeon), summing to 69 s.", "r²SCAN relaxation, 5 runs (spin-polarised): from 8 s (10 atoms, 324 k-points, 5 steps) to 71 s (20 atoms, 160 k-points, 9 steps) on 16 vCPUs, summing to 2.7 min.", "r²SCAN single point, 8 runs: from 6 s (5 atoms, 576 k-points, light settings) to 25 s (5 atoms, 1,600 k-points, spin-polarised) on 4 vCPUs (Intel Xeon), summing to 2.3 min.", "r²SCAN single point, 6 runs (spin-polarised): from 12 s (10 atoms, 288 k-points, light settings) to 1.8 min (20 atoms, 400 k-points) on 16 vCPUs (Intel Xeon), summing to 3.1 min.", "r²SCAN single point with band energies (5 atoms, 1,600 k-points, bands at 292 k-points, spin-polarised): 11 s on 16 vCPUs (Intel Xeon).", "Together these used 2.0 vCPU-hours."]}}